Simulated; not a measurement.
{"formula": "Zn2FeWO6", "space_group": "P1", "property": "band gap and magnetic moments under pressure", "method": {"name": "r²SCAN+U (U = 2.5 eV on Fe and 3 eV on W), from cells of slightly less and more volume with the shape and atoms relaxed, at 0 K", "program": "dft", "known_error": "In our tests of r²SCAN on nine mostly stiff crystals without moments, the gap's dE/d ln V was on average 1.0 eV from the measured one and its dE/dP 7 meV per GPa, though a soft crystal's error per GPa can be many times that, and those tests say nothing of a magnet's slopes."}, "notes": ["The slopes leave out spin–orbit coupling, which can change them.", "The remaining notes are on the crystal's structure and ground state.", "In our tests on oxides, the gap in r²SCAN with a U missed measured ones by 0.5 eV on average, and was about as often too wide as too narrow.", "r²SCAN+U can choose the wrong magnetic order, or give one to a crystal that really has none."], "values": {"gap_slope_with_pressure_meV_per_GPa": -31.2, "gap_slope_with_log_volume_eV": 4.84, "least_direct_gap_slope_with_log_volume_eV": 4.82, "log_moment_slope_with_log_volume": 0.05, "hydrostatic_bulk_modulus_GPa": 155}, "structure": {"cell": {"a": 5.173, "b": 5.198, "c": 5.505, "alpha": 91.32, "beta": 117.14, "gamma": 119.27}, "sites": [["Zn", "1a", 0, 0, 0], ["Zn", "1a", 0.0673, 0.534, 0.6097], ["Fe", "1a", 0.485, 0.2409, 0.736], ["W", "1a", 0.4946, 0.748, 0.2449], ["O", "1a", 0.0117, 0.6405, 0.9567], ["O", "1a", 0.3155, 0.3617, 0.9542], ["O", "1a", 0.3262, 0.4987, 0.4425], ["O", "1a", 0.5921, 0.9462, 0.965], ["O", "1a", 0.6052, 0.113, 0.4529], ["O", "1a", 0.9393, 0.8259, 0.4436]], "relaxed_in": "r²SCAN+U (U = 2.5 eV on Fe and 3 eV on W)", "starting_structure": "a calculated one from the Alexandria database"}, "ground_state": {"method": "r²SCAN+U", "program": "dft", "energy_above_hull_meV_per_atom": 64, "band_gap_eV": 1.66, "band_gap_with_spin_orbit_eV": 1.59, "magnetic_order": "antiferromagnetic"}, "notes_on_the_results": {"notes": ["With 2% less and more volume (steps of 0.02 in ln V), and the shape and atoms relaxed, in the same magnetic order, the pressure changes by +3.27 and −2.94 GPa, which is a bulk modulus of 155 GPa. Each 1% of volume changes a by 0.25%, b by 0.29% and c by 0.32%, and the angles too.", "The r²SCAN+U gap changes by −93 meV when squeezed and by +101 meV when stretched, so dE/d ln V is 4.84 eV and dE/dP is −31.2 meV per GPa.", "The least direct gap changes by −92 meV when squeezed and by +100 meV when stretched, so its dE/d ln V is 4.82 eV and its dE/dP is −31.1 meV per GPa.", "The integral of the spin density's size, which is 0.40 μB per atom, changes by −0.10% when squeezed and by +0.09% when stretched, so d ln m/d ln V is 0.05."]}, "run_times": {"this_property": ["r²SCAN+U relaxation in a fixed cell, 9 runs (20 atoms, 196 k-points, spin-polarised): from 1.7 min to 6.8 min (both of those: 6 steps) on 16 vCPUs, summing to 35 min.", "r²SCAN+U single point with band energies, 3 runs (20 atoms, 196 k-points, bands at 54 k-points, spin-polarised): 1.7 to 2.6 min each on 16 vCPUs (Intel Xeon), summing to 6.5 min.", "Together these used 11 vCPU-hours."]}}